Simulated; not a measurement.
{"material": "amorphous Ta₂Ti₂O₉ on GaN", "family": "amorphous insulators on GaN and silicon carbide", "design": {"channel": "GaN", "host": "Ta", "guest": "Ti", "share": 0.5, "nitrogen": 0}, "what": "one cell of amorphous Ta₂Ti₂O₉", "formula": "Ta16Ti16O72", "method": "Quenched from the melt with the learned potential PET-MAD, which also gave the vibrations, and relaxed with its cell in r²SCAN (our DFT code). The gap with vibrations is from one snapshot, so its difference from the gap at rest is noisy. A gap is at Γ. It passes over one filled level for every 20 anions, and up to as many empty ones that are spread over fewer than ten atoms. The optical permittivity is from r²SCAN in VASP.", "check_against_measurements": {"summary": "Barriers for holes were compared with 18 photoemission values from three groups, mostly of simple oxides on GaN. A change of insulator within one group's values was 0.63 eV off, against 1.03 eV for predicting no change, but among the metal oxides alone it was hardly better than predicting no change. Barriers for electrons failed the same check (1.6 eV off, no better than no change), and oxynitrides, the interface's own dipole and the other properties are unchecked.", "properties": {"barrier for holes": {"bar": "missed, with an error in a change of 0.63 eV, where 0.5 was allowed and predicting no change gives 1.03", "least_change_taken_as_resolved": "0.65 eV"}}, "failed": {"barrier for electrons": "an error in a change of 1.63 eV, against a bar of 0.50 and 1.60 for predicting no change"}}, "caveats": ["The hybrid's gaps of these glasses can miss those of real films by about 2 eV either way. Silica's is 9.9 eV against a measured 8.9 (Afanas'ev and Stesmans, 2000), and MgO's barriers on GaN are 2.3 eV for holes and 0.1 for electrons, against a measured 1.2 and 2.8 (Supardan and colleagues, 2019)."], "caution": "Some of these results are doubtful; see the notes after them.", "quench_ps": 13.8, "partly_crystallised": false, "density_g_cm3": 5.153, "optical_permittivity_zz": 3.917, "gap_ev": {"r2scan": 3.583, "hse06": 4.743, "dielectric_dependent_pbe0": 5.559, "dielectric_dependent_pbe0_with_vibrations": 5.487}, "cations": {"Ta": {"anions_around": 5.562, "median_bond_angstrom": 1.929}, "Ti": {"anions_around": 5.188, "median_bond_angstrom": 1.877}}, "largest_force_left_ev_angstrom": 0.045, "structure_from_learned_potential": {"lattice_angstrom": [[11.61, 0.0, 0.0], [0.0, 11.61, 0.0], [0.0, 0.0, 11.61]], "sites_fractional": [["Ta", 0.1832, 0.6833, 0.9975], ["O", 0.9988, 0.459, 0.7488], ["O", 0.965, 0.3148, 0.311], ["Ta", 0.3607, 0.4892, 0.8347], ["O", 0.0768, 0.2411, 0.9629], ["O", 0.815, 0.1594, 0.3781], ["O", 0.6796, 0.8421, 0.7507], ["O", 0.0249, 0.1128, 0.2664], ["O", 0.5921, 0.6834, 0.6116], ["O", 0.8532, 0.4662, 0.4467], ["O", 0.5207, 0.8595, 0.3824], ["O", 0.8378, 0.2854, 0.6681], ["O", 0.7907, 0.894, 0.9827], ["O", 0.19, 0.9362, 0.1759], ["Ti", 0.5386, 0.3452, 0.6281], ["Ta", 0.8127, 0.8945, 0.8251], ["O", 0.8729, 0.5741, 0.6288], ["O", 0.9116, 0.7855, 0.5423], ["Ta", 0.3343, 0.914, 0.837], ["Ti", 0.5971, 0.2348, 0.2587], ["O", 0.6964, 0.3588, 0.2729], ["Ta", 0.6612, 0.4461, 0.8777], ["Ti", 0.869, 0.1623, 0.2295], ["O", 0.043, 0.347, 0.5234], ["O", 0.0997, 0.9248, 0.6065], ["O", 0.7109, 0.1317, 0.179], ["O", 0.8192, 0.4452, 0.9404], ["Ti", 0.9882, 0.6321, 0.7533], ["O", 0.0698, 0.6445, 0.8954], ["O", 0.8686, 0.0032, 0.1749], ["O", 0.5384, 0.6471, 0.3332], ["O", 0.0491, 0.0207, 0.0358], ["Ti", 0.075, 0.237, 0.407], ["Ta", 0.4835, 0.0943, 0.6144], ["O", 0.058, 0.1176, 0.4955], ["O", 0.6665, 0.2806, 0.8946], ["O", 0.0043, 0.6621, 0.3889], ["O", 0.4732, 0.8328, 0.8565], ["Ti", 0.2144, 0.0253, 0.0457], ["Ta", 0.5699, 0.7202, 0.7726], ["O", 0.956, 0.9817, 0.7933], ["Ta", 0.7398, 0.037, 0.4655], ["Ti", 0.9305, 0.3427, 0.9898], ["Ti", 0.4717, 0.0049, 0.3543], ["O", 0.2217, 0.2443, 0.3545], ["O", 0.6092, 0.205, 0.6795], ["Ta", 0.3335, 0.2446, 0.2373], ["O", 0.0598, 0.8946, 0.3662], ["O", 0.3986, 0.0268, 0.4913], ["Ti", 0.002, 0.6631, 0.2295], ["Ti", 0.4869, 0.0609, 0.0848], ["Ta", 0.8455, 0.419, 0.2934], ["Ti", 0.1862, 0.339, 0.0338], ["O", 0.3835, 0.5992, 0.5363], ["O", 0.5734, 0.4424, 0.5035], ["O", 0.6125, 0.026, 0.001], ["O", 0.6562, 0.6247, 0.8627], ["O", 0.8882, 0.5503, 0.2113], ["O", 0.2832, 0.8103, 0.7275], ["O", 0.3726, 0.996, 0.9973], ["O", 0.6952, 0.8083, 0.1794], ["O", 0.0676, 0.1578, 0.7254], ["O", 0.556, 0.9714, 0.1957], ["O", 0.1374, 0.6495, 0.1515], ["O", 0.8698, 0.2935, 0.1267], ["O", 0.0887, 0.6848, 0.649], ["O", 0.0561, 0.4295, 0.0441], ["Ti", 0.0078, 0.0483, 0.6268], ["O", 0.2307, 0.8327, 0.9621], ["O", 0.5936, 0.1149, 0.3762], ["O", 0.4975, 0.2158, 0.1278], ["O", 0.4023, 0.0343, 0.7416], ["O", 0.3084, 0.5968, 0.9653], ["O", 0.2257, 0.7423, 0.502], ["O", 0.2695, 0.3756, 0.9102], ["O", 0.437, 0.2388, 0.5618], ["O", 0.2386, 0.5416, 0.7298], ["O", 0.5059, 0.466, 0.9237], ["O", 0.7458, 0.9084, 0.3787], ["O", 0.2789, 0.3766, 0.1607], ["O", 0.9652, 0.801, 0.1777], ["O", 0.8941, 0.7532, 0.794], ["Ta", 0.0373, 0.1061, 0.8764], ["Ti", 0.2765, 0.6664, 0.645], ["O", 0.7287, 0.6759, 0.4204], ["O", 0.4631, 0.2976, 0.3197], ["O", 0.6174, 0.0078, 0.5708], ["O", 0.7463, 0.0499, 0.796], ["Ta", 0.0341, 0.9531, 0.2151], ["O", 0.3748, 0.0737, 0.2462], ["Ta", 0.9257, 0.4074, 0.6173], ["Ta", 0.079, 0.8023, 0.5044], ["Ti", 0.7479, 0.2005, 0.7871], ["Ta", 0.5326, 0.5964, 0.4867], ["O", 0.8892, 0.2041, 0.888], ["O", 0.8571, 0.0292, 0.5764], ["O", 0.2432, 0.1757, 0.0953], ["O", 0.1966, 0.0357, 0.8763], ["Ta", 0.712, 0.9613, 0.1178], ["O", 0.4256, 0.6356, 0.7574], ["O", 0.4269, 0.3943, 0.7201], ["Ti", 0.8651, 0.6519, 0.4872], ["Ti", 0.64, 0.7766, 0.3242], ["O", 0.6566, 0.4323, 0.7217]]}, "structure_after_r2scan": {"lattice_angstrom": [[11.885, 0.119, -0.04], [0.119, 11.457, 0.425], [-0.04, 0.425, 11.406]], "sites_fractional": [["Ta", 0.1795, 0.6715, 0.0033], ["O", 0.9818, 0.4419, 0.7731], ["O", 0.9985, 0.336, 0.3152], ["Ta", 0.3664, 0.4884, 0.8391], ["O", 0.0808, 0.2356, 0.9548], ["O", 0.8196, 0.1766, 0.3613], ["O", 0.6697, 0.8546, 0.7563], ["O", 0.0139, 0.1034, 0.2432], ["O", 0.598, 0.6865, 0.6252], ["O", 0.8479, 0.4493, 0.4485], ["O", 0.5244, 0.8516, 0.4197], ["O", 0.8374, 0.2782, 0.6627], ["O", 0.7897, 0.8886, 0.9772], ["O", 0.1878, 0.9285, 0.1808], ["Ti", 0.5402, 0.3599, 0.6269], ["Ta", 0.8092, 0.8958, 0.8191], ["O", 0.8635, 0.5651, 0.6309], ["O", 0.8919, 0.7842, 0.5345], ["Ta", 0.3332, 0.9146, 0.841], ["Ti", 0.6002, 0.2389, 0.2375], ["O", 0.7007, 0.3587, 0.2508], ["Ta", 0.6626, 0.4435, 0.8873], ["Ti", 0.8658, 0.1517, 0.2086], ["O", 0.0576, 0.3676, 0.5432], ["O", 0.0817, 0.9203, 0.6014], ["O", 0.7074, 0.1256, 0.1665], ["O", 0.8209, 0.4504, 0.9392], ["Ti", 0.9713, 0.6225, 0.7692], ["O", 0.0643, 0.6482, 0.9013], ["O", 0.8685, 0.9971, 0.1516], ["O", 0.5364, 0.6666, 0.3143], ["O", 0.0536, 0.0076, 0.0267], ["Ti", 0.0952, 0.2699, 0.4256], ["Ta", 0.4939, 0.1064, 0.6247], ["O", 0.0431, 0.1357, 0.4819], ["O", 0.6764, 0.2767, 0.9161], ["O", 0.9916, 0.6541, 0.3962], ["O", 0.4686, 0.8289, 0.8676], ["Ti", 0.2171, 0.0215, 0.0476], ["Ta", 0.5699, 0.7261, 0.7819], ["O", 0.9531, 0.9825, 0.7935], ["Ta", 0.7424, 0.05, 0.4549], ["Ti", 0.9408, 0.3478, 0.9737], ["Ti", 0.4834, 0.0017, 0.3774], ["O", 0.2363, 0.2448, 0.3616], ["O", 0.6064, 0.2143, 0.6938], ["Ta", 0.3374, 0.2389, 0.2368], ["O", 0.044, 0.8861, 0.3637], ["O", 0.4073, 0.0383, 0.5048], ["Ti", 0.9987, 0.6508, 0.2334], ["Ti", 0.4835, 0.044, 0.098], ["Ta", 0.851, 0.4019, 0.295], ["Ti", 0.1903, 0.3298, 0.0219], ["O", 0.398, 0.6305, 0.533], ["O", 0.5773, 0.4673, 0.502], ["O", 0.6009, 0.0127, 0.0034], ["O", 0.6527, 0.6234, 0.8787], ["O", 0.884, 0.5427, 0.214], ["O", 0.2859, 0.8243, 0.7236], ["O", 0.3702, 0.9871, 0.0094], ["O", 0.713, 0.7966, 0.1754], ["O", 0.0655, 0.1577, 0.7139], ["O", 0.5664, 0.9451, 0.2129], ["O", 0.1342, 0.6323, 0.161], ["O", 0.8857, 0.2941, 0.1264], ["O", 0.0545, 0.6767, 0.6558], ["O", 0.0626, 0.4275, 0.0263], ["Ti", 0.0014, 0.0525, 0.6176], ["O", 0.2349, 0.8204, 0.9657], ["O", 0.5979, 0.1238, 0.3657], ["O", 0.493, 0.2023, 0.1149], ["O", 0.4094, 0.0415, 0.7514], ["O", 0.2968, 0.5763, 0.9688], ["O", 0.2076, 0.7363, 0.5118], ["O", 0.277, 0.3596, 0.8967], ["O", 0.4495, 0.2533, 0.5565], ["O", 0.2459, 0.5542, 0.7262], ["O", 0.5056, 0.455, 0.9278], ["O", 0.7442, 0.9259, 0.3678], ["O", 0.2791, 0.3705, 0.1476], ["O", 0.9662, 0.791, 0.171], ["O", 0.8769, 0.7466, 0.7953], ["Ta", 0.0362, 0.1039, 0.8704], ["Ti", 0.2954, 0.6793, 0.6447], ["O", 0.7107, 0.6854, 0.425], ["O", 0.4676, 0.3021, 0.2978], ["O", 0.6233, 0.0258, 0.5668], ["O", 0.7468, 0.0579, 0.7982], ["Ta", 0.0305, 0.9459, 0.204], ["O", 0.3868, 0.0629, 0.257], ["Ta", 0.9263, 0.4046, 0.6257], ["Ta", 0.0608, 0.7934, 0.5098], ["Ti", 0.7471, 0.2089, 0.794], ["Ta", 0.544, 0.6261, 0.4827], ["O", 0.8942, 0.2046, 0.8873], ["O", 0.8547, 0.0281, 0.5728], ["O", 0.2437, 0.1681, 0.0995], ["O", 0.1999, 0.0352, 0.8741], ["Ta", 0.7148, 0.9541, 0.1123], ["O", 0.4286, 0.641, 0.7657], ["O", 0.4293, 0.4082, 0.7125], ["Ti", 0.8507, 0.6515, 0.4859], ["Ti", 0.6288, 0.7914, 0.3096], ["O", 0.6613, 0.4306, 0.7303]]}, "notes_on_the_results": {"known_limit": "Against 12 measured cases on GaN and SiC, ten of this method's conduction edges were within about 0.8 eV, as often high as low. MgO's was about 3 eV too low, and that of an oxide of Al and Ti 1.5 eV too high. So a change in the barrier for electrons between insulators was no better than predicting none. "}, "run_times": ["r²SCAN and HSE06 on the channel's crystal in our DFT code (4 atoms): 11 s on 16 vCPUs (Intel Xeon).", "melt, quench and vibrations of the glass with PET-MAD, 6 runs (104 atoms): 1,567 to 2,513 s each on 4 vCPUs (AMD EPYC).", "r²SCAN relaxation of the glass in our DFT code, 6 runs (104 atoms): 155 to 322 s each on 16 vCPUs (AMD EPYC, Intel Xeon).", "levels of the glass in our DFT code, once with HSE06 and twice with dielectric-dependent PBE0, 6 runs (104 atoms): 269 to 443 s each on 16 vCPUs (AMD EPYC, Intel Xeon).", "melt and quench of the insulator on the channel with PET-MAD, 10 runs (281 atoms): 1,079 to 3,515 s each on 16 vCPUs (AMD EPYC).", "r²SCAN relaxation of the stack in our DFT code, 10 runs (371 atoms): 347 to 838 s each on 16 vCPUs (AMD EPYC, Intel Xeon)."]}